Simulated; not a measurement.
{"formula": "AgBSe2", "space_group": "I-42d", "property": "point defect", "of": {"defect": "Si on B's site"}, "method": {"name": "r²SCAN supercell at one k-point, searched from several starting structures in PBEsol, corrected for its size, and set against HSE06's band edges", "program": "VASP 6.6.1, with our DFT code for the band edges and the permittivity, and pydefect 0.10.1 for the correction"}, "notes": ["Charges from +1 to −3 were calculated, in a supercell of 48 atoms whose images lie 10.2 Å apart. There, at one mean-value k-point, away from Γ, VASP relaxed 17 defect structures with PBEsol, and then, with r²SCAN, the best at each charge that the defect held. A relaxation stops, often at its first step in the second functional, once it is predicted to gain under 4 meV more in the first or 8 meV in the second, and that gain is counted. One that runs out of steps may have up to 50 meV left. The size correction (after Kumagai and Oba) uses a static permittivity of 9.3 to 10.8 by axis.", "The remaining notes are on the crystal's structure and ground state.", "r²SCAN puts Cu's and Ag's filled d levels too high, so such a compound's gap is typically 0.6 to 1.1 eV too narrow, and can close."], "caution": "Some of these results are doubtful; see the notes after them.", "values": {"stable_charges": null, "transition_levels": null, "formation_energy_with_fermi_level_at_valence_band_top_eV": null, "formation_energy_with_fermi_level_in_mid_gap_eV": null}, "structure": {"cell": {"a": 5.79, "c": 9.119}, "sites": [["Ag", "4a", 0, 0, 0], ["B", "4b", 0, 0, 0.5], ["Se", "8d", 0.3302, 0.25, 0.125]], "relaxed_in": "r²SCAN", "starting_structure": "a calculated one from the Alexandria database"}, "ground_state": {"method": "r²SCAN", "program": "our DFT code", "energy_above_hull_meV_per_atom": 54, "magnetic_order": "none"}, "notes_on_the_results": {"notes": ["The band edges are HSE06's, by our DFT code, 2.6 eV apart. Aligned by the mean electrostatic potential, HSE06's valence-band top lies 0.35 eV below r²SCAN's, and its conduction-band bottom 0.13 eV above r²SCAN's, whose gap is 2.13 eV with the supercell's settings. Unless it is said below, a deep level stays put while those edges move, so its depth changes by that edge's shift.", "The defect's levels aren't settled, since at a charge of −3 the whole cell rearranged. Started from the same rearrangement, the perfect supercell gains nothing that matters in PBEsol, so the rearrangement is the defect's own, and reaches too far for this cell.", "The study goes on without counting those runs of the defect, so none of the numbers below is settled. As the Fermi level rises through the gap, the defect's charge goes from +1 to −1, then −2. (+1/−1) lies 1.62 eV above the valence-band top and 1.00 eV below the conduction-band bottom. It takes more than one electron at once (negative U), and there the charge 0 lies 0.24 eV higher. (−1/−2) lies 2.08 eV above the valence-band top and 0.54 eV below the conduction-band bottom. A missing state could only deepen the donor level.", "At a charge of +1, it has 4 Se at 2.28 Å, where B had 4 Se at 2.09 Å. At a charge of −1, it has 3 Se at 2.36 to 2.47 Å and 2 Ag at 2.57 to 2.76 Å, where B had 4 Se at 2.09 Å (of which 1 Se is now 3.64 Å away), and lies 1.6 Å off the site. At a charge of −2, with one unpaired electron and 58% of the atoms' spin on one Si, two Ag and one Se, it has 2 Se at 2.32 to 2.40 Å and 2 Ag at 2.40 to 2.55 Å, where B had 4 Se at 2.09 Å (of which 2 Se are now 3.31 to 4.21 Å away), and lies 2.1 Å off the site, and 2 Ag atoms have moved 0.8 to 1.0 Å towards the defect's site.", "Formation energy, not settled: 1.71 eV with the Fermi level in mid-gap (0.40 eV at the valence-band top and 0.47 eV at the conduction-band bottom), under the conditions of growth that favour the defect most, with chemical potentials, counted from the elements at 0 K, of −1.93 eV for Si and −0.37 eV for B, in equilibrium with solid Ag₈BSe₆ (structure by analogy) and solid Ag₈SiSe₆ from Alexandria. These energies put the crystal 54 meV per atom above its competing phases of other formulas, so it is taken as level with them, which narrows the chemical potentials' range or fixes them.", "At a charge of −1 the defect can capture a hole from the valence-band top, which frees 1.38 eV. Its luminescence isn't settled, since its levels aren't, so these numbers are only for information. The atoms then rearrange, by 27.2 amu^½ Å in mass-weighted distance, and give 0.56 eV to phonons, so the emission peaks at 0.82 eV. Of that relaxation, 0.05 eV is the correction for the cell's size, mostly for the ions' polarisation beyond it. The motion and its forces are only those within the cell. An atom moves by 1.5 Å or more, so that distance is too long if a like site lies nearer. By the forces that set off that motion, the phonons' mean energy is 17 meV, and so the Huang–Rhys factor is 33. That makes the band 0.23 eV wide at half its height in the cold, and 0.41 eV at 300 K. The two states' parabolas cross 0.30 eV up, which is the classical barrier to capture without light. Any error in HSE06's gap passes into these energies. This capture is at the level (0/−1), 1.38 eV above the valence-band top and 1.24 eV below the conduction-band bottom. That isn't among the levels above, since the state at a charge of 0 misses being stable by 0.24 eV where it comes nearest. In that state, with one unpaired electron and 63% of the atoms' spin on one Si, two Se and one Ag, it has 4 Se at 2.34 to 2.42 Å and 1 Ag at 2.71 Å, where B had 4 Se at 2.09 Å, and lies 0.5 Å off the site.", "At a charge of −3 at least one starting structure didn't settle, or rearranged the whole cell, and is left out.", "These further numbers aren't settled. Another state at a charge of −3 isn't counted, since the whole cell rearranged. If it is counted, then by r²SCAN's own states, at +1, 0, −1, −2 and −3, (−2/−3) lies 0.22 eV below the conduction-band bottom. At a charge of 0 the search for a trapped electron found one that is bound by 0.86 eV, but only 17% of it lies on its leading atom. The distortion that traps the electron costs 0.80 eV, so that its light would peak at 0.96 eV.", "At a charge of −2 it has moved so far that it is really an interstitial beside a vacancy. Only the nearest neighbours are listed, so longer bonds may be left out."], "on_the_method": {"known_error": "Twenty donors' levels were 0.15 eV from measured ones on average, but the seven deeper than 0.1 eV were 0.4 off and the worst 1.4; formation energies were 0.5 eV off for Schottky and Frenkel pairs, nearly all in halides, and a like calculation of neutral oxygen vacancies was 0.8 eV off."}}, "run_times": {"this_property": ["Our DFT code, r²SCAN single point (8 atoms, 75 k-points): 8 s on 4 vCPUs (Intel Xeon Platinum 8488C).", "Our DFT code, HSE06 single point with band energies (8 atoms, 75 k-points, bands at 5 k-points): 72 s on 16 vCPUs (Intel Xeon).", "Our DFT code, r²SCAN single point with band energies (8 atoms, 5×5×5 k-mesh, bands at 4 k-points): 7 s on 4 vCPUs (Intel Xeon).", "Our DFT code, r²SCAN DFPT Γ-point phonons, permittivity and Born charges with their ground state (8 atoms, 5×5×5 k-mesh, further k-points of its own for the field's response): 32 s on 16 vCPUs (AMD EPYC).", "pydefect, finite-size charge corrections, 23 runs: 2 to 3 s each on 4 vCPUs, summing to 54 s.", "Its runs, timed or not, include those on the perfect crystal, and any on an element, but not those behind its hull of competing phases."]}}